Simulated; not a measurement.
{"formula": "AcSF", "space_group": "P4/nmm", "property": "point defect", "of": {"defect": "Fe on Ac's site"}, "method": {"name": "HSE06 supercell at one k-point, with the atoms held where r²SCAN left them after a search in PBEsol, and corrected for its size", "program": "VASP 6.6.1, with our DFT code for the band gap and the permittivities, and pydefect 0.10.1 for the correction", "known_error": "Twelve levels of V to Ni in five semiconductors, none an oxide or halide, lay 0.2 eV too near the valence band on average and up to 0.75."}, "notes": ["Charges from +1 to −3 were calculated, in a supercell of 48 atoms whose images lie 11.0 Å apart. There, at one mean-value k-point, away from Γ, VASP relaxed 33 defect structures with PBEsol, and then, with r²SCAN, the best at each charge that the defect held. A relaxation stops, often at its first step in the second functional, once it is predicted to gain under 4 meV more in the first or 8 meV in the second, and that gain is counted. One that runs out of steps may have up to 50 meV left. The size correction (after Kumagai and Oba) uses a static permittivity of 15.4 to 15.9 by axis.", "Where Fe has a partly filled d or f shell, its levels are less sure, since its structures and spins come from semilocal functionals, and a hybrid too can misplace such a shell.", "The remaining notes are on the crystal's structure and ground state.", "The gap in r²SCAN is typically 20 to 30% too narrow, by our tests."], "caution": "Some of these results are doubtful; see the notes after them.", "structure": {"origin_choice": 2, "cell": {"a": 4.218, "c": 7.1}, "sites": [["Ac", "2c", 0.25, 0.25, 0.2299], ["S", "2c", 0.25, 0.25, 0.6566], ["F", "2a", 0.75, 0.25, 0]], "relaxed_in": "r²SCAN", "starting_structure": "a guess, made by putting other elements into another crystal's structure, and relaxing or resizing it with learned potentials"}, "values": {"host_band_gap_eV": 2.92, "stable_charges": [1, 0, -1], "transition_levels": [{"charges": "+1/0", "above_valence_band_eV": 0.21, "below_conduction_band_eV": 2.71}, {"charges": "0/-1", "above_valence_band_eV": 0.93, "below_conduction_band_eV": 1.99}]}, "ground_state": {"method": "r²SCAN", "program": "our DFT code", "energy_above_hull_meV_per_atom": 0, "magnetic_order": "none"}, "notes_on_the_results": {"notes": ["VASP then ran HSE06 on four of the defect's structures and on the perfect cell, with the atoms held. Those are the states that were stable in r²SCAN or might become so, with any other spin that lay lowest in PBEsol but that neither of the two could hold, and the hybrid hasn't tested any other charge. The valence-band top is the perfect cell's highest level, moved by r²SCAN's step from its k-point to the true top, and the gap of 2.9 eV is HSE06's by our DFT code. These values leave out spin–orbit coupling, which narrows the ground state's gap by 0.07 eV.", "As the Fermi level rises through the gap, the defect's charge goes from +1 to 0, then −1. (+1/0) lies 0.21 eV above the valence-band top and 2.71 eV below the conduction-band bottom. (0/−1) lies 0.93 eV above the valence-band top and 1.99 eV below the conduction-band bottom.", "Counting from the valence-band top, the study from r²SCAN's energies, in the same gap, has (+1/0) at 0.62 eV; (0/−1) at 1.36 eV.", "At a charge of −1, with four unpaired electrons and 95% of the atoms' spin on one Fe, it has 3 S at 2.25 to 2.31 Å, where Ac had 4 F at 2.67 Å and 5 S at 3.03 to 3.09 Å (of which 2 S are now 3.78 Å away and 4 F are now 3.15 to 4.24 Å away), and lies 1.4 Å off the site. At a charge of 0, with five unpaired electrons and 85% of the atoms' spin on one Fe, it has 4 S at 2.21 to 2.44 Å, where Ac had 4 F at 2.67 Å and 5 S at 3.03 to 3.09 Å (of which 2 S are now 4.55 Å away and 4 F are now 3.45 to 5.49 Å away), and lies 2.4 Å off the site. At a charge of +1, with four unpaired electrons and 94% of the atoms' spin on one Fe, it has 4 S at 2.20 to 2.27 Å, where Ac had 4 F at 2.67 Å and 5 S at 3.03 to 3.09 Å (of which 1 S is now 3.65 Å away and 4 F are now 3.50 to 3.93 Å away), and lies 1.2 Å off the site, and 2 S atoms have moved 0.8 Å towards the defect's site.", "At a charge of 0 it has moved so far that it is really an interstitial beside a vacancy. Only the nearest neighbours are listed, so longer bonds may be left out.", "HSE06 often makes so wide a gap too narrow, by a few tenths of an eV or, in the widest, by over 2 eV, so levels may lie further from one edge or both than is given, and one just inside the true gap may be missed."]}, "run_times": {"this_property": ["Our DFT code, r²SCAN single point (6 atoms, 64 k-points): 4 s on 4 vCPUs (Intel Xeon).", "Our DFT code, HSE06 single point with band energies (6 atoms, 64 k-points, bands at 1 k-point): 24 s on 16 vCPUs (AMD EPYC).", "Our DFT code, r²SCAN single point with band energies (6 atoms, 144 k-points, bands at 4 k-points): 7 s on 4 vCPUs (Intel Xeon).", "Our DFT code, r²SCAN DFPT Γ-point phonons, permittivity and Born charges with their ground state (6 atoms, 128 k-points, 128-point k-mesh for the field's response in a reduced basis, 864-point k-mesh for the sum of the electric susceptibility): 65 s on 16 vCPUs (Intel Xeon).", "pydefect, finite-size charge corrections, 33 runs: 1 to 4 s each on 4 vCPUs, summing to 84 s.", "Its runs, timed or not, include those on the perfect crystal, and the semilocal search for the defect's structures."]}}